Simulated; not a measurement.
{"formula": "Cs2CdI2Cl2", "space_group": "I4/mmm", "property": "spin–orbit splittings at the band edges", "method": {"name": "r²SCAN with spin–orbit coupling", "program": "dft", "known_error": "In our tests on 11 semiconductors with no atom heavier than tellurium, r²SCAN's split-off energies were typically 5% under the measured ones (in Carrier and Wei, arXiv:cond-mat/0403409), while its gaps are usually too narrow, and its spin splittings have had only one test against measurement (Sakano et al., arXiv:1205.3005)."}, "notes": ["The bands, and so the gap, were made self-consistent with spin–orbit coupling, with no atom moved.", "The crystal has an inversion, which with time reversal keeps every level twofold, so no band's spins are split.", "The remaining notes are on the crystal's structure and ground state.", "The gap of a halide in r²SCAN+rVV10 is typically 25 to 35% too narrow, by our tests.", "With spin–orbit coupling a gap in r²SCAN+rVV10 is usually too narrow, so it needn't be nearer the real one than the gap without."], "structure": {"cell": {"a": 5.416, "c": 18.106}, "sites": [["Cs", "4e", 0, 0, 0.3726], ["Cd", "2a", 0, 0, 0], ["I", "4e", 0, 0, 0.1605], ["Cl", "4c", 0, 0.5, 0]], "relaxed_in": "r²SCAN+rVV10", "starting_structure": "a calculated one, made by putting other elements into a structure from the Materials Project or the Crystallography Open Database and relaxing it with the learned potential PET-OMat"}, "values": {"r²SCAN_gap_without_the_coupling_eV": 2.85, "r²SCAN_gap_with_the_coupling_eV": 2.55, "valence_top_at": "Γ", "conduction_bottom_at": "Γ", "valence_spin_splitting_meV": 0, "valence_spin_splitting_coefficient_α_eV_Å": 0, "conduction_spin_splitting_meV": 0, "conduction_spin_splitting_coefficient_α_eV_Å": 0}, "ground_state": {"method": "r²SCAN+rVV10", "program": "dft", "energy_above_hull_meV_per_atom": 0, "magnetic_order": "none"}, "notes_on_the_results": {"notes": ["Without the coupling, neither edge is a threefold level that lies clear of the other bands, so no split-off energy is given."]}, "run_times": {"this_property": ["r²SCAN single point, 2 runs (7 atoms): 6 s (36 k-points) and 8 s (147 k-points) on 4 vCPUs (AMD EPYC).", "r²SCAN single point with band energies, 2 runs (7 atoms, 36 k-points): 9 s (bands at 25 k-points) and 13 s (bands at 49 k-points) on 4 vCPUs (Intel Xeon).", "r²SCAN+SOC single point with band energies (7 atoms, 36 k-points, with a search for the band edges over many further k-points): 9 s on 16 vCPUs (AMD EPYC).", "Together these used 4.8 vCPU-minutes."]}}